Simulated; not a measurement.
{"material": "amorphous Zn₅₅Al₂₆In₁₃Si₆ oxide", "nominal_atomic_percent": {"Al": 11.53, "In": 5.76, "O": 55.65, "Si": 2.66, "Zn": 24.39}, "how_its_cells_were_made": "The learned potential PET-MAD-S 1.6 cooled 6 melts of about 102 atoms (starting temperature 3000 to 3400 K) at 66 to 76 K/ps, with its pressure corrected to DFT's, to 45% of their starting temperature, and then to 300 K in a few ps. VASP, in r²SCAN+rVV10 without spin, then relaxed each glass's atoms and volume at 0 K. Springs kept the hot anions from pairing. So fast a quench leaves more disorder than a real glass has, and the composition may really crystallise or unmix.", "cell": "Number 1 of 6. One cell's values scatter about the glass's.", "atoms_in_the_cell": {"Al": 12, "In": 6, "O": 58, "Si": 3, "Zn": 25}, "structure": {"method": "A learned potential's quench, last relaxed in r²SCAN+rVV10 by our DFT code.", "cubic_cell_side_angstrom": 10.869, "positions_angstrom": {"Al": [[2.12, 8.32, 0.05], [7.2, 7.55, 8.16], [10.09, 7.76, 7.5], [4.62, 1.42, 6.72], [3.45, 5.78, 0.76], [8.75, 5.99, 3.79], [10.17, 4.73, 1.26], [0.86, 10.37, 2.06], [5.77, 10.17, 0.92], [6.22, 4.11, 5.19], [7.8, 8.27, 2.22], [6.19, 7.11, 0.1]], "In": [[10.37, 2.2, 8.43], [3.91, 6.42, 8.8], [5.01, 7.44, 5.8], [0.96, 5.14, 3.97], [2.57, 1.54, 4.64], [8.68, 4.85, 6.38]], "O": [[9.86, 8.82, 8.89], [4.35, 0.19, 8.22], [0.5, 6.63, 7.8], [6.59, 8.65, 5.49], [4.46, 0.31, 5.24], [10.15, 0.16, 2.12], [6.91, 9.81, 2.26], [0.04, 3.17, 1.01], [4.84, 5.57, 4.9], [9.51, 0.82, 7.08], [6.02, 3.86, 3.24], [0.61, 7.48, 10.69], [6.63, 4.34, 7.07], [4.93, 2.94, 5.63], [7.84, 10.86, 4.62], [0.46, 5.76, 2.1], [7.88, 3.12, 5.06], [7.2, 3.24, 9.42], [5.78, 8.79, 10.72], [5.32, 3.15, 0.75], [3.22, 8.31, 6.72], [1.46, 10.53, 5.07], [3.9, 4.88, 2.19], [1.18, 3.15, 8.99], [4.88, 6.03, 10.62], [9.81, 5.42, 10.54], [4.68, 2.98, 8.52], [2.98, 7.39, 1.29], [3.93, 2.24, 2.76], [9.07, 8.3, 1.06], [7.29, 9.31, 8.24], [6.47, 1.63, 7.32], [8.82, 4.87, 2.41], [1.77, 6.94, 4.65], [6.04, 0.55, 10.55], [4.28, 10.69, 1.65], [8.74, 7.75, 3.62], [3.07, 8.22, 9.46], [10.19, 8.83, 6.07], [7.48, 6.73, 9.77], [1.22, 10.61, 8.24], [10.03, 5.5, 4.91], [4.28, 8.59, 4.06], [2.84, 1.85, 6.69], [1.99, 3.57, 4.64], [3.04, 5.24, 7.3], [9.46, 4.0, 8.02], [7.32, 5.6, 4.72], [2.01, 0.73, 2.63], [0.98, 8.79, 2.82], [6.6, 6.99, 1.84], [1.47, 9.94, 0.45], [2.94, 1.74, 0.28], [5.59, 7.05, 7.78], [8.58, 6.86, 7.29], [9.72, 0.79, 9.88], [8.09, 1.93, 1.71], [2.38, 5.1, 10.42]], "Si": [[6.27, 3.1, 8.08], [4.82, 3.51, 2.2], [3.32, 1.09, 1.72]], "Zn": [[1.96, 6.79, 6.6], [10.78, 7.59, 1.69], [5.77, 10.05, 9.01], [3.19, 9.67, 5.32], [0.57, 8.6, 4.66], [8.73, 10.48, 8.54], [5.74, 5.98, 3.22], [4.38, 1.52, 9.84], [8.38, 0.28, 2.82], [0.29, 10.67, 6.6], [7.94, 1.38, 5.95], [2.9, 9.71, 8.18], [7.95, 3.23, 3.1], [8.35, 4.81, 9.45], [9.86, 1.57, 0.82], [2.7, 3.34, 7.9], [5.89, 10.08, 4.38], [0.72, 5.79, 9.56], [3.53, 4.3, 5.57], [9.4, 7.48, 10.27], [6.91, 2.23, 0.21], [1.69, 3.23, 10.84], [8.41, 8.99, 5.25], [0.26, 10.14, 9.8], [2.83, 7.85, 3.13]]}}, "density": {"method": "The volume that VASP's r²SCAN+rVV10 gave after the learned potential's quench.", "known_error": "It was 4% from the measured density (root mean square) in 45 oxide glasses and dense films.", "g_per_cm3": 4.73}, "thermal_conductivity": {"method": "Calculated by the harmonic theory of Allen and Feldman, in r²SCAN+rVV10 without spin, by our plane-wave PAW DFT code. That relaxed the cell's atoms again at its volume, to 0.003 eV/Å, and found its force constants by perturbation theory, at 500 eV and Γ. They were interpolated to 4×4×4 wavevectors, with the long-ranged forces of the Born charges. A mode's diffusivity sums its couplings to the others by the heat flux, and we gave that sum's delta function a Gaussian's standard deviation of 1.1 meV, which is four spacings of the lower half of the modes. The modes have Bose–Einstein statistics, and the structure is frozen at every temperature. Anharmonicity, the long free paths of sound waves, any electrons' heat and a film's interfaces are left out.", "known_error": "It usually reads low, and it failed its check on films. For about 55 bulk oxide glasses at room temperature, it gave a median 0.8 of the measured value, and 0.65 to 1.1 for eight in ten. About a quarter of those were measured as diffusivities, which we multiplied by our own heat capacities. For 19 oxide and nitride films the median was 0.8 too, but that range was 0.5 to 1.6, and it predicted the changes between one laboratory's films no better than assuming none. In–Zn and In–Ga–Zn oxides read 0.45 to 0.75, and no oxide of Hf or Zr could be checked. Other temperatures are nearly unchecked, and the cold values can be much lower still, as Si₃N₄'s was at 100 K.", "at_300_k_w_per_m_k": 0.707, "along_x_y_and_z_at_300_k_w_per_m_k": [0.678, 0.715, 0.727], "by_temperature_w_per_m_k": {"100 K": 0.397, "150 K": 0.521, "200 K": 0.606, "250 K": 0.665, "300 K": 0.707, "400 K": 0.759, "500 K": 0.788, "600 K": 0.806}}, "dielectric_response": {"method": "Perturbation theory in r²SCAN+rVV10 by our DFT code, on a shifted 2×2×2 mesh, with the ions' part from the harmonic modes at Γ. One soft mode can dominate that part in a cell.", "known_error": "These weren't themselves checked against measurements. In 356 oxide cells both constants were a median 2% above those of a method in VASP, whose static constant erred by about 25% against measured oxides. That one was 1.6 to 1.8 times too high for five of nine films with much La or Zr, and only 0.4 to 0.6 of the four highest measured constants, those of Nb₂O₅, SrTa₂O₆, LaLuO₃ and a bismuth borate.", "electronic_dielectric_constant": 3.51, "static_dielectric_constant": 11.1, "mean_born_charges_e": {"Al": 2.71, "In": 3.1, "O": -1.93, "Si": 3.17, "Zn": 2.06}}, "run_times": ["r²SCAN+rVV10 relaxation, perturbation theory with a field and Allen–Feldman sums in our DFT code (104 atoms): 561 s on 16 vCPUs (AMD EPYC)."]}